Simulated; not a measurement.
{"formula": "Ba6PdAg", "space_group": "P-31c", "property": "surface energy and work function", "of": {"face": "(0 0 0 1)", "terminations": ["Ag, with 3 Ba at 1.99 Å beneath it as cut", "3 Ba, with Pd at 1.86 Å beneath it as cut"]}, "method": {"name": "r²SCAN on a slab", "program": "dft", "known_error": "In our r²SCAN tests on four faces of Fe and Ni, work functions were 0.25 to 1.0 eV too low, and Fe's mean surface energy matched measurement; other magnets' are untested."}, "notes": ["The slab was started in the crystal's magnetic order, and no other was tried at the face.", "The surface stress is rough: in our test on one face of a metal, it went from 0.8 to 1.9 N/m with the mesh and the thickness.", "The cut breaks 5.4 Ba–Ag (3.37 Å) bonds per nm², for the two new faces together.", "The slab's two sides differ, so its energy and stress are their means, and any pair of numbers is in the order of the terminations.", "The slab is bare and stoichiometric. A learned potential (PET-OMat) chose its cut and starting positions, from which r²SCAN relaxed it, with its middle held. A reconstruction may have been missed, and no other thickness was tried.", "The remaining notes are on the crystal's structure and ground state.", "r²SCAN can give a metal moments that are too large, or that the real one lacks, and can choose the wrong order."], "caution": "Some of these results are doubtful; see the notes after them.", "structure": {"cell": {"a": 8.02, "c": 15.393}, "sites": [["Ba", "12i", 0.0002, 0.3228, 0.6209], ["Pd", "2b", 0, 0, 0], ["Ag", "2c", "1/3", "2/3", 0.25]], "relaxed_in": "r²SCAN", "starting_structure": "a calculated one from the Alexandria database", "slab": {"atoms": 16, "thickness_A": 15.4, "surface_cell": {"a": 8.02, "b": 8.02, "gamma": 120.0}}}, "values": {"mean_surface_energy_J_per_m2": 0.36, "work_function_eV": [3.05, 2.4], "mean_tensile_surface_stress_averaged_over_directions_N_per_m": -0.1, "outer_atoms_move_out_from_slab_middle_A": [{"Ag": 0.02}, {"Ba": -0.1}]}, "ground_state": {"method": "r²SCAN", "program": "dft", "energy_above_hull_meV_per_atom": 14, "magnetic_order": "ferromagnetic", "kind_of_order_is_decided_in_this_method": false}, "notes_on_the_results": {"notes": ["The atoms of so soft a crystal can stay where the learned potential left them, with forces under the limit, so the outer atoms' moves are unsure.", "Another cut of this face gives 0.36 J/m².", "The remaining notes are on the crystal's structure and ground state.", "The magnetic order is undecided, since no order with opposed spins was tried."]}, "run_times": {"this_property": ["The learned potential PET-OMat, first guess at the structure, which DFT may not use (16 atoms): 8 s on 4 vCPUs (AMD EPYC).", "The learned potential PET-OMat, screening and relaxations of candidate slabs, 3 runs (at most 96 atoms): from 32 s (1 face) to 5.3 min (14 faces) on 16 vCPUs, summing to 7.3 min.", "r²SCAN relaxation in a fixed cell, 6 runs (spin-polarised, cell with vacuum): from 4.0 min (16 atoms, 25 k-points, 4 steps) to 40 min (32 atoms, 15 k-points, 5 steps) on 16 vCPUs, summing to 1.9 h.", "r²SCAN relaxation in a fixed cell (64 atoms, 9 k-points, spin-polarised, cell with vacuum, 29 steps): 1.8 h on 32 vCPUs (Intel Xeon).", "r²SCAN single point, 12 runs (spin-polarised): from 76 s (16 atoms, 245 k-points) to 35 min (32 atoms, 28 k-points, cell with vacuum) on 16 vCPUs, summing to 3.2 h.", "Together these used 141 vCPU-hours.", "These runs were for 7 cuts of its faces together."]}}